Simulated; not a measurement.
{"formula": "KSi2P3", "space_group": "C2/c", "property": "an insulator's quasiparticle gap, as photoemission measures it", "method": {"name": "a repeat of G₀W₀, starting from the crystal as relaxed in r²SCAN", "program": "VASP 6.6.1", "settings": {"start": "r²SCAN"}, "as_run": ["VASP couldn't repeat G₀W₀ from r²SCAN. Its runs for the basis gave no result. GW on this cell needed more memory than we give it."], "the_first_calculation_in_general": "One step of many-body perturbation theory corrects a starting functional's band edges for screened exchange and correlation. Excitons, phonons and spin–orbit coupling, which usually lower absorption edges, are left out. Started from r²SCAN it averaged 0.1 eV above 24 simple solids' measured gaps, and started from HSE06 0.3, scattering by 0.2. From r²SCAN, shallow filled d levels left gaps too narrow, by 1.4 eV in CuCl and 0.5 in ZnO, probably partly because our basis is incomplete. Our DFT code calculates the quasiparticle levels. Our own scripts extrapolate them in plane waves and k-points, interpolate the corrections onto the crystal's denser bands, and for heavy atoms may estimate spin–orbit coupling from its effect in r²SCAN.", "caveats": ["Those differ slightly, which adds to the error of any difference between the runs, and can by itself fail a check."]}, "structure": {"cell": {"a": 10.17, "b": 10.169, "c": 21.15, "beta": 96.91}, "sites": [["K", "8f", 0.0791, 0.1877, 0.0678], ["K", "8f", 0.1703, 0.4371, 0.432], ["Si", "4e", 0, 0.0605, 0.25], ["Si", "4e", 0, 0.5643, 0.25], ["Si", "8f", 0.0311, 0.1876, 0.874], ["Si", "8f", 0.2191, 0.4376, 0.6265], ["Si", "8f", 0.2481, 0.1876, 0.75], ["P", "8f", 0.0786, 0.3129, 0.5637], ["P", "8f", 0.1019, 0.4306, 0.185], ["P", "8f", 0.1155, 0.0554, 0.6838], ["P", "8f", 0.1345, 0.1942, 0.3151], ["P", "8f", 0.1487, 0.3197, 0.8162], ["P", "8f", 0.1719, 0.0624, 0.9364]], "relaxed_in": "r²SCAN", "starting_structure": "a measured one from the Crystallography Open Database"}, "values": {}, "notes_on_the_results": {"notes": ["VASP couldn't repeat G₀W₀ from r²SCAN. Its runs for the basis gave no result. GW on this cell needed more memory than we give it.", "On its main run's k-points VASP gives 1.95 eV and our DFT code 1.93. VASP's figure is set aside, since the two codes' PAW files differ in so small a basis."]}, "run_times": {"this_calculation": ["VASP, G₀W₀@r²SCAN quasiparticle energies with their ground state (48 atoms, 2 k-points, 2,580 bands, 100 eV screening cutoff): 87 min on 60 vCPUs (Intel Xeon).", "VASP, G₀W₀@r²SCAN quasiparticle energies with their ground state, out of memory (48 atoms, 2 k-points, 165 eV screening cutoff): 1.8 min on 60 vCPUs (Intel Xeon).", "Together these used 89 vCPU-hours."]}}